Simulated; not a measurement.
{"formula": "KCuP2Se5", "space_group": "P2_1/c", "property": "electric field gradients and quadrupole couplings", "method": {"name": "r²SCAN+rVV10", "program": "dft", "known_error": "In our tests on 74 crystals, 83 quadrupole couplings of various elements lay typically 10% from the measured ones, and within 25% four times in five, though small ones can be far off."}, "notes": ["The gradients are for atoms at rest. Vzz is the tensor's principal value of largest size. A coupling is the size of eQVzz/h, for the isotope's tabulated quadrupole moment Q (Stone, IAEA, INDC(NDS)-0833, 2021). A site's number counts its element's sites in the structure's order.", "The remaining notes are on the crystal's structure and ground state.", "r²SCAN+rVV10 puts Cu's and Ag's filled d levels too high, so such a compound's gap is typically 0.6 to 1.1 eV too narrow, and can close."], "caution": "Some of these results are doubtful; see the notes after them.", "values": {"sites": {"K": {"Vzz_1e21_V_per_m2": -0.69, "asymmetry": 0.43, "isotope": "39K", "quadrupole_coupling_size_MHz": 1.0, "highest_NQR_line_MHz": 0.516}, "Cu": {"Vzz_1e21_V_per_m2": 1.72, "asymmetry": 0.92, "Vzz_axis": "at 33° to its shortest bond (to Se)", "isotope": "63Cu", "quadrupole_coupling_size_MHz": 9.17, "highest_NQR_line_MHz": 5.19}, "P1": {"Vzz_1e21_V_per_m2": 3.11, "asymmetry": 0.4}, "P2": {"Vzz_1e21_V_per_m2": 3.31, "asymmetry": 0.72}, "Se1": {"Vzz_1e21_V_per_m2": 48.1, "asymmetry": 0.14}, "Se2": {"Vzz_1e21_V_per_m2": 47.1, "asymmetry": 0.29}, "Se3": {"Vzz_1e21_V_per_m2": 43.7, "asymmetry": 0.25}, "Se4": {"Vzz_1e21_V_per_m2": 46.0, "asymmetry": 0.49}, "Se5": {"Vzz_1e21_V_per_m2": -46.8, "asymmetry": 0.51}}}, "structure": {"cell": {"a": 10.588, "b": 7.721, "c": 13.062, "beta": 120.96}, "sites": [["K", "4e", 0.1201, 0.1314, 0.2217], ["Cu", "4e", 0.3578, 0.6618, 0.1698], ["P", "4e", 0.305, 0.6542, 0.4205], ["P", "4e", 0.3262, 0.0657, 0.042], ["Se", "4e", 0.115, 0.1871, 0.963], ["Se", "4e", 0.1956, 0.5661, 0.2386], ["Se", "4e", 0.2056, 0.6298, 0.9597], ["Se", "4e", 0.4277, 0.5324, 0.7258], ["Se", "4e", 0.4613, 0.2414, 0.5049]], "relaxed_in": "r²SCAN+rVV10", "starting_structure": "a calculated one from the Materials Project"}, "ground_state": {"method": "r²SCAN+rVV10", "program": "dft", "energy_above_hull_meV_per_atom": 0, "magnetic_order": "none"}, "notes_on_the_results": {"notes": ["By Löwdin's projections, Cu's d orbitals hold 9.82 electrons, and dxy + dx²−y² − (dxz + dyz)/2 − dz² is +0.03, with z along the axis of Vzz. These counts move charge from anions to cations, so they compare only between sites with like neighbours, and to about 0.03 electron. A positive imbalance makes Vzz more positive, but uneven p orbitals, which aren't counted, often outweigh it.", "Where the asymmetry is near 1, Vzz's sign and axis say little."]}, "run_times": {"this_property": ["r²SCAN+rVV10 single point with electric field gradients (36 atoms, 48 k-points): 45 s on 16 vCPUs (AMD EPYC).", "r²SCAN+rVV10 single point (36 atoms, 48 k-points): 74 s on 16 vCPUs (Intel Xeon).", "Together these used 32 vCPU-minutes."]}}